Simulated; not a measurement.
{"subject": "Diffusion of one Ir adatom on monolayer WS₂", "series": ["Adatoms on monolayer WS₂, in which the adatom changes", "Ir adatoms on free-standing monolayers, in which the monolayer changes"], "substrate": "The cell has W₁₆S₃₂ and one adatom, in 12.68 × 12.68 Å at 60°, and is 18.6 Å high. The sheet is free-standing, with no atom held, and its unstrained r²SCAN+rVV10 lattice constant is 3.170 Å. The clean slab was relaxed in each semilocal method, also from one random shake, which found nothing lower by over 0.02 eV.", "method": {"r²SCAN+rVV10": "Plane-wave PAW in the DFT code, with a cutoff of 570 eV (the middle of a smooth one), 2 × 2 k-points centred on Γ, Gaussian smearing of 0.01 eV extrapolated to zero, and a dipole correction. Spin is collinear, with a free moment. Each site and saddle is converged to 0.03 eV/Å on DFT's own forces, and each saddle's DFT curvature along its path is negative or nearly zero, unless a doubt says otherwise. Forces had an SCF tolerance of 1e-6 eV an atom, which is looser than the default. Each energy had the default, and the program's search for lower electronic states.", "rev-vdW-DF2": "Converged in the same way at its own lattice constant (+0.1%), with a cutoff of 420 eV. Its points began at r²SCAN+rVV10's, and it had no search of its own for other sites or paths.", "PBEsol": "Converged in the same way at its own lattice constant (-0.8%), with a cutoff of 420 eV. Its points began at r²SCAN+rVV10's, and it had no search of its own for other sites or paths.", "HSE06+D3(BJ)": "Single points on r²SCAN+rVV10's structures, at 420 eV, with the search for lower electronic states. D3 has its published weights, under which its coefficients can jump along a path, so the barriers are HSE06's without it. Only each route's highest saddle was repeated.", "search": "The learned potential PET-MAD-S v1.6.0 and then PET-OMat-S v1.0.0, corrected to this case's 28 r²SCAN+rVV10 points, proposed the structures. From 6 unlike places it found 3 sites and traced 3 paths between sites. Exchange with the surface's atoms isn't covered. Every energy here is DFT's, but which sites a saddle joins, and the stability of each point in other directions, rest on that corrected potential.", "left_out": "The energies have no zero-point or thermal part, and no spin–orbit coupling. The cell is neutral, and the surface has no defects but those named."}, "known_errors": ["Against 87 measured barriers on flat faces, mostly of metals, r²SCAN+rVV10's median error is 26% (0.08 eV), more often too high than too low, which misses our mark of 20%. Between cases that share an adatom or a substrate and differ by over 0.1 eV, it has the right order in 169 of 186 pairs, with a mean error of 47% of the mean difference. The measurements have errors too, and those of different laboratories sometimes differ severalfold. Only 9 of them aren't on metals (Ge(001), Si(001), TiO2(110), graphene), and there the median error is 31% (0.09 eV), or 26% in PBEsol.", "Against 26 measured adsorption energies of metal atoms, nearly all on metals, r²SCAN+rVV10's median error is 26% (0.53 eV; always guessing the measured median gives 15%), and it binds too strongly in 21. That misses our mark of 10%.", "A harder search from other starts, begun on another potential, was made for 10 random cases of this sort. It changed 1 of 8 barriers by over 0.03 eV (+0.03 eV), and 1 more had a value in only one of the searches. Rearranged structures are only met by chance, and it met one over 0.1 eV below the usual search's lowest in none of those cases. In one its lowest site was 0.4 eV (15%) higher.", "In 5 random cases on sheets, a wider cell changed barriers by a mean of 0.01 eV (2% of their mean size) and at most 0.02 eV, and adsorption energies by a mean of 0.03 eV (1% of their mean size) and at most 0.08 eV. In 1 case the larger cell gave no barrier."], "meanings": "An adsorption energy is from the clean slab and the free atom, and is negative where the atom binds. A barrier for hopping is the highest saddle on the lowest route that was found from the adatom's lowest site to a copy of it, less that site's energy. A structure counts as rearranged, and not as a site, if an atom of the slab has left its place, or if the adatom lies over 2 Å below where it would touch the slab from above (by covalent radii).", "energies_eV": {"barrier for hopping, in the easiest direction": {"r²SCAN+rVV10": 1.061, "rev-vdW-DF2": 1.095, "PBEsol": 1.417, "HSE06": 0.934}, "adsorption energy": {"r²SCAN+rVV10": -2.802, "rev-vdW-DF2": -3.09, "PBEsol": -3.744, "HSE06+D3(BJ)": -2.744}}, "agreement_between_methods": ["The barrier for hopping spans 0.483 eV among these 4 methods, or 43% of their mean size.", "The adsorption energy spans 1.000 eV among these 4 methods, or 32% of their mean size.", "They agree on the sign of each energy that more than one of them gives."], "rates_per_second": {"about": "At 25, 100, 250 and 400 °C, for crossing one copy of that saddle from the site that its barrier counts from, by transition-state theory with no tunnelling or recrossing. Every method takes r²SCAN+rVV10's prefactors, which treat the adatom alone, on a held slab, as a quantum harmonic oscillator. The prefactors haven't been checked against measurements, and an error of 0.1 eV in a barrier changes a rate 49-fold at 25 °C and 5.6-fold at 400 °C.", "hopping, in the easiest direction": {"prefactor": "1.1e13, 1.1e13, 1.1e13, 1.1e13 (from vibrations of 3.5, 3.7 and 4.7 THz at the site, and 1.1 and 5.2 THz across the saddle)", "r²SCAN+rVV10": "1.3e-5, 5.0e-2, 6.4e2, 1.2e5", "rev-vdW-DF2": "3.3e-6, 1.7e-2, 3.0e2, 6.7e4", "PBEsol": "1.2e-11, 7.8e-7, 2.4e-1, 2.6e2", "HSE06": "1.8e-3, 2.6e0, 1.1e4, 1.1e6", "fastest_over_slowest": "1.5e8, 3.3e6, 4.5e4, 4.1e3"}}, "routes_in_r²SCAN+rVV10": {"barrier for hopping, in the easiest direction": "Routes of this height span the whole plane. On the corrected potential one of them has 2 moves, of 2.0 and 2.0 Å, and advances by (3.2, 0.0) Å."}, "sites_and_saddles_in_r²SCAN+rVV10": {"lowest site": {"place": "the site above W", "nearest_neighbours_A": "2 S at 2.22, 1 S at 2.25, 1 W at 2.68", "height_over_the_clean_slab's_outermost_atom_A": 1.14, "most_displaced_atom_of_the_slab": "S, by 0.17 Å", "adatom's_Bader_charge_e": 0.15, "adatom's_Hirshfeld_moment_muB": 0.63, "cell's_moment_muB": 1.0, "highest_filled_and_lowest_empty_level_at_the_sampled_k_points_from_the_vacuum_eV": {"r²SCAN+rVV10": [-5.17, -4.82], "HSE06+D3(BJ)": [-5.4, -4.4]}, "atoms_around_the_adatom_A": "Ir 0.00 0.00 0.00; S -0.08 -1.95 -1.06; S 1.65 1.05 -1.06; S -1.72 1.00 -1.04; W -0.03 0.02 -2.68; S 3.11 -1.80 -1.13; S -3.23 -1.81 -1.13; S -0.04 3.71 -1.13; W 3.12 0.04 -2.69; W 1.53 -2.72 -2.69; W -1.66 -2.73 -2.71; W 1.53 2.81 -2.71; W -3.22 0.01 -2.69"}, "saddle of the hop": {"energy_over_the_lowest_site_eV": 1.061, "place": "0.5 Å from a bond's middle", "nearest_neighbours_A": "1 S at 2.09", "height_over_the_clean_slab's_outermost_atom_A": 1.77, "most_displaced_atom_of_the_slab": "S, by 0.08 Å", "adatom's_Bader_charge_e": 0.03, "adatom's_Hirshfeld_moment_muB": 0.91, "cell's_moment_muB": 1.0, "highest_filled_and_lowest_empty_level_at_the_sampled_k_points_from_the_vacuum_eV": {"r²SCAN+rVV10": [-4.87, -4.01], "HSE06+D3(BJ)": [-5.13, -3.63]}, "adatom's_rough_share_of_the_motion_along_the_path": 0.93, "atoms_around_the_adatom_A": "Ir 0.00 0.00 0.00; S -1.02 0.04 -1.83; S 2.03 0.03 -1.74; S 0.52 -2.72 -1.79; S 0.50 2.78 -1.77; W 0.53 -0.92 -3.39; W -1.07 1.88 -3.36; S -2.65 -2.73 -1.76"}, "other site 1": {"energy_over_the_lowest_site_eV": 0.841, "place": "the site above S", "nearest_neighbours_A": "1 S at 2.07", "height_over_the_clean_slab's_outermost_atom_A": 2.03, "most_displaced_atom_of_the_slab": "S, by 0.04 Å", "adatom's_Bader_charge_e": -0.03, "adatom's_Hirshfeld_moment_muB": 1.05, "cell's_moment_muB": 1.0, "highest_filled_and_lowest_empty_level_at_the_sampled_k_points_from_the_vacuum_eV": {"r²SCAN+rVV10": [-5.08, -3.96]}, "atoms_around_the_adatom_A": "Ir 0.00 0.00 0.00; S 0.00 0.00 -2.07; S 1.59 -2.74 -2.02; S -1.59 -2.74 -2.03; S 3.17 0.00 -2.03; S -3.17 0.00 -2.03; S -1.58 2.75 -2.02; S 1.58 2.75 -2.03; W 1.61 -0.92 -3.60; W -1.61 -0.93 -3.60; W 0.00 1.86 -3.60"}}, "clean_surface": {"band_edges_on_a_Γ_centred_3x3_mesh_from_the_vacuum_eV": {"r²SCAN+rVV10": [-5.95, -3.98], "HSE06+D3(BJ)": [-6.12, -3.79]}, "the_same_at_the_k_points_of_the_adatom's_runs,_which_can_miss_the_edges": {"r²SCAN+rVV10": [-5.97, -3.7], "HSE06+D3(BJ)": [-6.19, -3.47]}}, "free_atom": {"moment_muB": {"r²SCAN+rVV10": 3.0, "rev-vdW-DF2": 3.0, "PBEsol": 3.0, "HSE06+D3(BJ)": 3.0}}, "run_times": ["r²SCAN+rVV10 scan of a sheet's lattice constant in the DFT code (3 atoms): 13 s on 8 vCPUs (AMD EPYC).", "r²SCAN+rVV10 relaxation of a clean slab (48 atoms): 66 s on 16 vCPUs (AMD EPYC).", "search for sites and paths on the learned potential PET-MAD-S v1.6.0 (49 atoms): 153 s on 8 vCPUs (AMD EPYC).", "r²SCAN+rVV10 single points that steer the search in the DFT code, 5 runs (49 atoms): 172 to 267 s each on 16 vCPUs (AMD EPYC, Intel Xeon, Intel Xeon 6975P-C).", "search for sites and paths on the learned potential PET-OMat-S v1.0.0, corrected to the DFT points so far, 3 runs (49 atoms): 184 to 396 s each on 8 vCPUs (AMD EPYC).", "r²SCAN+rVV10 points that settle a minimum, and its search for lower states, in the DFT code, 2 runs (49 atoms): 242 to 2,221 s each on 16 vCPUs (AMD EPYC, Intel Xeon).", "r²SCAN+rVV10 points that settle a saddle, and its search for lower states, in the DFT code (49 atoms): 423 s on 16 vCPUs (AMD EPYC).", "r²SCAN+rVV10 single point of a clean slab, with the search for lower states, in the DFT code (48 atoms): 132 s on 16 vCPUs (Intel Xeon).", "r²SCAN+rVV10 states of a free atom in the DFT code (1 atoms): 242 s on 8 vCPUs (AMD EPYC).", "r²SCAN+rVV10 single point of a clean slab, for its band edges, in the DFT code (48 atoms): 16 s on 32 vCPUs (Intel Xeon).", "r²SCAN+rVV10 single points for the adatom's vibrations in the DFT code, 2 runs (49 atoms): 390 to 452 s each on 16 vCPUs (AMD EPYC 9755).", "rev-vdW-DF2 scan of a sheet's lattice constant in the DFT code (3 atoms): 23 s on 8 vCPUs (AMD EPYC).", "rev-vdW-DF2 relaxation of a clean slab, 2 runs (48 atoms): 11 to 73 s each on 16 vCPUs (AMD EPYC, Intel Xeon 6975P-C).", "rev-vdW-DF2 single point of a clean slab, with the search for lower states, in the DFT code (48 atoms): 62 s on 16 vCPUs (Intel Xeon).", "rev-vdW-DF2 states of a free atom in the DFT code (1 atoms): 164 s on 8 vCPUs (AMD EPYC).", "rev-vdW-DF2 points that settle a minimum, and its search for lower states, in the DFT code (49 atoms): 251 s on 16 vCPUs (AMD EPYC).", "rev-vdW-DF2 points that settle a saddle, and its search for lower states, in the DFT code (49 atoms): 150 s on 16 vCPUs (AMD EPYC).", "PBEsol scan of a sheet's lattice constant in the DFT code (3 atoms): 12 s on 8 vCPUs (AMD EPYC).", "PBEsol relaxation of a clean slab, 2 runs (48 atoms): 9 to 92 s each on 16 vCPUs (AMD EPYC, Intel Xeon).", "PBEsol single point of a clean slab, with the search for lower states, in the DFT code (48 atoms): 34 s on 16 vCPUs (AMD EPYC).", "PBEsol states of a free atom in the DFT code (1 atoms): 30 s on 8 vCPUs (AMD EPYC).", "PBEsol points that settle a minimum, and its search for lower states, in the DFT code (49 atoms): 157 s on 16 vCPUs (AMD EPYC).", "PBEsol points that settle a saddle, and its search for lower states, in the DFT code (49 atoms): 377 s on 16 vCPUs (Intel Xeon).", "HSE06+D3(BJ) single point of a clean slab, with the search for lower states, in the DFT code (48 atoms): 701 s on 32 vCPUs (AMD EPYC 9755).", "HSE06+D3(BJ) states of a free atom in the DFT code (1 atoms): 198 s on 8 vCPUs (AMD EPYC).", "HSE06+D3(BJ) single point of a clean slab, for its band edges, in the DFT code (48 atoms): 32 s on 32 vCPUs (Intel Xeon).", "HSE06+D3(BJ) single points, with the search for lower states, in the DFT code (49 atoms): 918 s on 32 vCPUs (AMD EPYC)."]}